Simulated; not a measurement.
{"formula": "ScIr4B", "space_group": "P6/mmm", "property": "electric field gradients and quadrupole couplings", "method": {"name": "r²SCAN", "program": "dft", "known_error": "These runs use's own PAW data, which differ from the ground state's."}, "notes": ["The gradients are for atoms at rest. Vzz is the tensor's principal value of largest size. A coupling is the size of eQVzz/h, for the isotope's tabulated quadrupole moment Q (Stone, IAEA, INDC(NDS)-0833, 2021). A site's number counts its element's sites in the structure's order.", "Spin–orbit coupling is left out, which can move the gradients at and beside Ir. In our tests it moved some heavy elements' by next to nothing, and Bi's in Bi₂Se₃ by over half."], "caution": "Some of these results are doubtful; see the notes after them.", "structure": {"cell": {"a": 5.28, "c": 7.393}, "sites": [["Sc", "1a", 0, 0, 0], ["Sc", "1b", 0, 0, 0.5], ["Ir", "2c", "1/3", "2/3", 0], ["Ir", "6i", 0.5, 0, 0.2937], ["B", "2d", "1/3", "2/3", 0.5]], "relaxed_in": "r²SCAN", "starting_structure": "a guess, made by putting other elements into a known structure and scaling its cell"}, "values": {"sites": {"Sc1": {"Vzz_1e21_V_per_m2": 5.45, "asymmetry": 0.0, "isotope": "45Sc", "quadrupole_coupling_size_MHz": 29.0, "highest_NQR_line_MHz": 6.22}, "Sc2": {"Vzz_1e21_V_per_m2": 1.24, "asymmetry": 0.0, "isotope": "45Sc", "quadrupole_coupling_size_MHz": 6.61, "highest_NQR_line_MHz": 1.42}, "Ir1": {"Vzz_1e21_V_per_m2": -3.49, "asymmetry": 0.0, "Vzz_axis": "along c", "isotope": "191Ir", "quadrupole_coupling_size_MHz": 68.9, "highest_NQR_line_MHz": 34.4}, "Ir2": {"Vzz_1e21_V_per_m2": -21.4, "asymmetry": 0.32, "Vzz_axis": "at right angles to c", "isotope": "191Ir", "quadrupole_coupling_size_MHz": 422, "highest_NQR_line_MHz": 215}, "B": {"Vzz_1e21_V_per_m2": -0.51, "asymmetry": 0.0, "isotope": "11B", "quadrupole_coupling_size_MHz": 0.499, "highest_NQR_line_MHz": 0.25}}}, "ground_state": {"method": "r²SCAN", "program": "dft", "energy_above_hull_meV_per_atom": 265, "magnetic_order": "none"}, "notes_on_the_results": {"notes": ["At Ir1, a coarser mesh of k-points changes the gradient by 10%.", "By Löwdin's projections in the DFT code, Ir1's d orbitals hold 7.96 electrons, and dxy + dx²−y² − (dxz + dyz)/2 − dz² is +0.40, with z along the axis of Vzz; Ir2's d orbitals hold 7.91 electrons, and dxy + dx²−y² − (dxz + dyz)/2 − dz² is +0.27, with z along the axis of Vzz. These counts move charge from anions to cations, so they compare only between sites with like neighbours, and to about 0.03 electron. A positive imbalance makes Vzz more positive, but uneven p orbitals, which aren't counted, often outweigh it.", "The gradient at Ir1 and Ir2 is less sure than the known error says.", "At Sc1, Sc2 and B, a coarser mesh of k-points may change the gradient by up to a quarter, or by 0.04 × 10²¹ V/m² where it is small."]}, "run_times": {"this_property": ["r²SCAN single point with electric field gradients (12 atoms, 1,296 k-points): 57 s on 4 vCPUs (Intel Xeon).", "r²SCAN single point with electric field gradients on a coarser k-mesh as a check (12 atoms, 700 k-points): 46 s on 4 vCPUs (Intel Xeon).", "r²SCAN single point (12 atoms, 700 k-points): 24 s on 4 vCPUs (Intel Xeon).", "Together these used 8.5 vCPU-minutes."]}}